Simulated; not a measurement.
{"formula": "Sc4Co2Ni", "space_group": "R-3m", "property": "magnetocrystalline anisotropy and orbital moments", "method": {"name": "r²SCAN with spin–orbit coupling, in the projected form, by second variation, summed by tetrahedra", "program": "dft", "known_error": "On 20 ferromagnetic metals in our tests, given their measured structures and orders, it had the measured easy direction for 16 and the anisotropy constant within a factor of two for 10, but another order can reverse its sign. r²SCAN has no unique form for spins that can tilt. On 60 random magnets with small cells, in the DFT code but with smearing, older PAW data and coarser k-meshes, the spin–orbit part in its multicollinear form, which we trust less, differed from the projected form's by a median of 21%, and had the other sign for 6. In the projected form, second variation came within 10% of self-consistent runs for 56 of the 58 of those that had both."}, "notes": ["The anisotropy is for 0 K, and includes the dipolar energy. We haven't tested the orbital moments against measurements.", "An element's sites are numbered as they come in the structure.", "The remaining notes are on the crystal's structure and ground state.", "r²SCAN puts the magnetic metals Cr, Fe and Co too low in energy beside many of their compounds, so one that has been made can seem unstable, most of all where that element is among its competing phases."], "caution": "The crystal's structure or ground state is in some doubt; see the notes after the results.", "values": {"anisotropy_constant_MJ_per_m3": 0.0042, "anisotropy_energy_meV_per_magnetic_atom": 0.0016, "easy_axis": "a", "hard_axis": "[0.50 1 −0.26]", "direction_is_clear_of_the_k_point_error": true, "orbital_moments_μB": {"spins along a": {"Sc1": -0.003, "Co": 0.033, "Ni": 0.01}, "spins along [0.50 1 0.12]": {"Sc1": 0.004, "Co": 0.033, "Ni": 0.011}}}, "structure": {"cell": {"a": 4.393, "c": 21.44}, "sites": [["Sc", "6c", 0, 0, 0.1271], ["Sc", "6c", 0, 0, 0.3785], ["Co", "6c", 0, 0, 0.2541], ["Ni", "3a", 0, 0, 0]], "relaxed_in": "r²SCAN", "starting_structure": "a calculated one from the Alexandria database"}, "ground_state": {"method": "r²SCAN", "program": "dft", "energy_above_hull_meV_per_atom": 94, "magnetic_order": "antiferromagnetic"}, "notes_on_the_results": {"notes": ["In the calculated order, spins are opposed in 2/3 of the Co–Co pairs at 4.24 Å and in 2/3 at 4.39 Å. The real crystal's pattern can be another.", "Spin–orbit coupling is added to the collinear state by second variation. In r²SCAN the spin moments within atomic spheres are Co ±0.83, Ni ±0.20 μB.", "The easiest direction is a. Spins along [0.50 1 0.12] cost 0.0016 meV per magnetic atom more, and along [0.50 1 −0.26], the hardest, 0.0148. The barrier between the first two is K = 0.0042 MJ/m³, to within about 0.0017 from the k-points and how they are summed. The order has less symmetry than the crystal, and this is for the domain whose spins are reversed by the shortest step along [110] and kept by that along a.", "In meV per magnetic atom, the energy along [0.50 1 0.12] less that along a is made of +0.0020 from spin–orbit coupling in second variation with smearing, −0.0006 from removing the smearing and +0.0002 from the dipolar fields between the atoms (without a sample's shape). Half the change in each element's spin–orbit energy is Sc +0.0003, Co −0.0002, Ni +0.0018. That splits what two elements cause together equally between them, and would add up to the first part if second order were exact.", "Orbital moments are means over a site's atoms, projected on orthogonalised (Löwdin) atomic orbitals, in second variation, and positive where parallel to the atom's spin.", "The dipolar part is summed over the spin density of the run without spin–orbit coupling. It leaves out each atom's field on itself, taking an atom to be all the points that lie nearest to it.", "In its projected form, r²SCAN sees the spin density only along the direction that is being tested, so a tilt of the spins away from that direction has no exchange field.", "The finest k-mesh has 1,200 points. The directions' energies are summed on it by tetrahedra, which have no smearing but converge more slowly with the k-mesh. The density, the spin and orbital moments and the elements' shares have a Gaussian smearing of 0.1 eV. The PAW data and the cutoff, of 561 eV, are the defaults of the DFT code.", "The remaining notes are on the crystal's structure and ground state.", "Only some starts reach its moments, and DFT often gives such a metal moments that the real one lacks, so this one's may not be real."]}, "run_times": {"this_property": ["r²SCAN single point (14 atoms, 150 k-points, spin-polarised): 33 s on 8 vCPUs (Intel Xeon).", "NumPy and SciPy, dipolar sum over the spin density: 4 s on 8 vCPUs (Intel Xeon).", "r²SCAN single point with force-theorem magnetic anisotropy, continued from the converged state (14 atoms, 150 k-points, 1,200-point k-mesh for the non-self-consistent bands, spin-polarised): 6.4 min on 8 vCPUs (Intel Xeon).", "Together these used 56 vCPU-minutes."]}}